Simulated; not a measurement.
{"formula": "YPt4Ga2", "space_group": "P4_2/mnm", "property": "plasma frequency and Fermi velocity", "method": {"name": "r²SCAN", "program": "The DFT code and BoltzTraP2 26.3.1", "known_error": "In our tests on 28 metals, its plasma frequencies missed the measured ones by 13% in the median and were mostly too high, most of all in the magnets Fe and FeSn, at 1.7 and 2.6 times the measured."}, "notes": ["BoltzTraP2 interpolated the bands from 1440 irreducible k-points. The sums over the Fermi surface are at 300 K, without spin–orbit coupling. The plasma frequency is Drude's, unscreened. All electrons are taken to have one mean free path λ, which isn't calculated. Correlations that make electrons heavier are left out."], "structure": {"cell": {"a": 7.805, "c": 3.932}, "sites": [["Y", "2a", 0, 0, 0], ["Pt", "8i", 0.1731, 0.5763, 0], ["Ga", "4f", 0.2751, 0.2751, 0]], "relaxed_in": "r²SCAN", "starting_structure": "a calculated one from the Alexandria database"}, "values": {"plasma_frequency_eV": 4.39, "rms_fermi_velocity_1e5_m_per_s": 6.4, "resistivity_times_mean_free_path_1e-16_ohm_m2": 17.0, "lowest_plasma_frequency_eV": 3.32, "highest_plasma_frequency_eV": 5.99, "resistivity_times_mean_free_path_along_best_axis_1e-16_ohm_m2": 9.55, "resistivity_times_mean_free_path_along_worst_axis_1e-16_ohm_m2": 28.0}, "ground_state": {"method": "r²SCAN", "program": "dft", "energy_above_hull_meV_per_atom": 58, "magnetic_order": "none"}, "notes_on_the_results": {"notes": ["The plasma frequency is 3.32 eV in the ab plane and 5.99 along c, with a root mean square of 4.39. On their own k-mesh, these sums have 0.31 states per eV and atom at the Fermi level.", "The resistivity times λ is 28.0 × 10⁻¹⁶ Ω m² in the ab plane and 9.55 along c, with a harmonic mean of 17.0."]}, "run_times": {"this_property": ["r²SCAN single point with band energies (14 atoms, 180 k-points, bands at 42 k-points): 31 s on 4 vCPUs (Intel Xeon).", "r²SCAN single point with band energies, 9 runs (14 atoms, 180 k-points): from 23 s (bands at 100 k-points) to 77 s (bands at 720 k-points) on 16 vCPUs (Intel Xeon), summing to 6.7 min.", "BoltzTraP2, band interpolation and Boltzmann transport, 5 runs (14 atoms, 7 bands): from 4 s (236 irreducible k-points) to 14 s (1,440 irreducible k-points) on 4 vCPUs, summing to 34 s.", "Together these used 1.9 vCPU-hours."]}}